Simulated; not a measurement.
{"formula": "Sr2MnAlSe5", "space_group": "Cmc2_1", "property": "orbital make-up of the electronic states", "method": {"name": "r²SCAN+rVV10, with Löwdin's projections of the states", "program": "our DFT code", "known_error": "In our tests on 61 crystals, our DFT code and VASP agreed within 0.05 eV on a centre and 1 point on a share nine times in ten, but another choice of orbitals often changes a share by 10 to 60% of itself, and typically moves a centre by 0.1 eV, or by 0.3 for an early metal's d and 0.7 for a metal's p."}, "notes": ["Our DFT code projects the states on free atoms' orbitals, made orthogonal by Löwdin's method, and our own script averages over energy, so counts and shares are approximate.", "A shell's centre is the mean energy of the middle 80% of its filled states, over all its element's atoms, and its marks are the means around their 10% and 90% points. Its count includes its share of the bonds, so a formally empty shell has one too.", "Energies are from the Fermi level, and states are counted down to −12 eV, or −17 for Al 3p and Se 4p. A shell may have gaps between its marks, so its centre is a mean and needn't be a level. Weight in a distant band can pull a mark far out, and the centre too.", "Densities of states are of both spins, and are converged to about 5%, except beside narrow peaks and in dips. Those at the Fermi level are averaged over about 0.1 eV, so beside a steep edge they take in its tail.", "The rest of the states lies in shells that aren't named, such as most elements' outer s, or in no orbital, as between the atoms. Most metals' empty p shells aren't projected on, so their neighbours' counts and shares take in part of that weight.", "The empty d shell of Sr is projected on for the shares, and not for the counts.", "The d shell of Sr is wide enough to take in part of the neighbours' states, so its weight at the Fermi level can be too high.", "These states are calculated without spin–orbit coupling, which would split Se 4p.", "The remaining notes are on the crystal's structure and ground state.", "Without a U, r²SCAN+rVV10 can turn an insulating sulfide or selenide with moments into a metal, as r²SCAN did GaV₄S₈ in our tests, though most such metals had no gap in HSE06 either.", "r²SCAN+rVV10 can give a metal moments that are too large, or that the real one lacks, and can choose the wrong order."], "values": {"filled_shells": {"Mn 3d": {"electrons_per_atom": 5.3, "centre_eV": -3.32, "lower_mark_eV": -4.2, "upper_mark_eV": -1.6}, "Al 3p": {"electrons_per_atom": 1.7, "centre_eV": null, "lower_mark_eV": null, "upper_mark_eV": -2.4}, "Se 4p": {"electrons_per_atom": 5.0, "centre_eV": -2.47, "lower_mark_eV": -4.5, "upper_mark_eV": -1.0}}, "states_at_the_fermi_level_per_eV_per_atom": 0.38, "mean_states_per_eV_per_atom_in_ranges_from_the_fermi_level": {"−1.5 to 0 eV": 0.5, "−0.3 to 0 eV": 0.27, "0 to 0.3 eV": 0.34, "0 to 1.5 eV": 0.074}, "shares_at_the_fermi_level_percent": {"Se 4p": 69, "Mn 3d": 21, "Sr 4d": 5, "Al 3p": 1, "the rest": 4}, "states_at_the_fermi_level_per_eV_per_atom_of_its_element": {"Sr 4d": 0.09, "Mn 3d": 0.72, "Al 3p": 0.028, "Se 4p": 0.48}}, "structure": {"cell": {"a": 3.993, "b": 17.791, "c": 12.639}, "sites": [["Sr", "4a", 0, 0.1164, 0], ["Sr", "4a", 0, 0.131, 0.3652], ["Mn", "4a", 0, 0.2106, 0.6536], ["Al", "4a", 0, 0.4349, 0.2463], ["Se", "4a", 0, 0.0543, 0.6377], ["Se", "4a", 0, 0.2872, 0.0204], ["Se", "4a", 0, 0.306, 0.3006], ["Se", "4a", 0, 0.3518, 0.6779], ["Se", "4a", 0, 0.5009, 0.405]], "relaxed_in": "r²SCAN+rVV10", "starting_structure": "a calculated one from the Alexandria database"}, "ground_state": {"method": "r²SCAN+rVV10", "program": "our DFT code", "energy_above_hull_meV_per_atom": 59, "magnetic_order": "ferromagnetic"}, "notes_on_the_results": {"notes": ["Part of Al 3p lies far down, among the s bands, which pull its lower mark down to −13.2 eV, and can pull its centre too, which comes out at −6.58 eV, so neither is given as a value.", "Within 1.5 eV of the Fermi level the density of states, per eV and atom and averaged over about 0.1 eV, is highest (0.94) at −1.25 eV. Unaveraged, it is under 0.002, as in a gap or a very light band, from about +0.42 to +1.42 eV."]}, "run_times": {"this_property": ["Our DFT code, r²SCAN+rVV10 single point with density of states, 2 runs (18 atoms, 243 k-points, 1,734-point k-mesh for the density of states, spin-polarised): 10 min each on 16 vCPUs (AMD EPYC).", "Of these, the runs added for the analysis of the shells (methods run: r²SCAN+rVV10) used 2.7 vCPU-hours.", "Of these, the runs added for the analysis of the Fermi level (methods run: r²SCAN+rVV10) used 2.8 vCPU-hours.", "A calculation may also rest on runs that weren't added for it."]}}